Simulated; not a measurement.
{"formula": "La3Zn4Al4", "space_group": "Immm", "property": "orbital make-up of the electronic states", "method": {"name": "r²SCAN, with Löwdin's projections of the states", "program": "our DFT code", "known_error": "In our tests on 61 crystals, our DFT code and VASP agreed within 0.05 eV on a centre and 1 point on a share nine times in ten, but another choice of orbitals often changes a share by 10 to 60% of itself, and typically moves a centre by 0.1 eV, or by 0.3 for an early metal's d and 0.7 for a metal's p."}, "notes": ["Our DFT code projects the states on free atoms' orbitals, made orthogonal by Löwdin's method, and our own script averages over energy, so counts and shares are approximate.", "A shell's centre is the mean energy of the middle 80% of its filled states, over all its element's atoms, and its marks are the means around their 10% and 90% points. Its count includes its share of the bonds, so a formally empty shell has one too.", "In our tests against measurement (in arXiv:1505.05245 and arXiv:2007.11150), r²SCAN put the d states of Zn and Cd 1.6 to 3.2 eV too high.", "Energies are from the Fermi level, and states are counted down to −12 eV, or −17 for La 5d, Zn 3d and Al 3p. A shell may have gaps between its marks, so its centre is a mean and needn't be a level. Weight in a distant band can pull a mark far out, and the centre too.", "Densities of states are of both spins, and are converged to about 5%, except beside narrow peaks and in dips. Those at the Fermi level are averaged over about 0.1 eV, so beside a steep edge they take in its tail.", "The rest of the states lies in shells that aren't named, such as most elements' outer s, or in no orbital, as between the atoms. Most metals' empty p shells aren't projected on, so their neighbours' counts and shares take in part of that weight.", "The d shell of La is wide enough to take in part of the neighbours' states, so its weight in the filled states and at the Fermi level can be too high.", "The f shell of La is empty in the free atom, so its count is mixed in from other states, and its weight in the filled states and at the Fermi level depends much on the projection."], "caution": "The crystal's structure or ground state is in some doubt; see the notes after the results.", "structure": {"cell": {"a": 4.183, "b": 4.389, "c": 26.727}, "sites": [["La", "2a", 0, 0, 0], ["La", "4j", 0.5, 0, 0.3501], ["Zn", "4i", 0, 0, 0.4514], ["Zn", "4j", 0.5, 0, 0.1931], ["Al", "4i", 0, 0, 0.2505], ["Al", "4j", 0.5, 0, 0.0969]], "relaxed_in": "r²SCAN", "starting_structure": "a calculated one from the Alexandria database"}, "values": {"filled_shells": {"La 5d": {"electrons_per_atom": 2.4, "centre_eV": -1.79, "lower_mark_eV": -5.6, "upper_mark_eV": -0.2}, "La 4f": {"electrons_per_atom": 0.1, "centre_eV": -1.32, "lower_mark_eV": -4.5, "upper_mark_eV": -0.2}, "Zn 3d": {"electrons_per_atom": 9.9, "centre_eV": -7.33, "lower_mark_eV": -7.6, "upper_mark_eV": -7.0}, "Al 3p": {"electrons_per_atom": 2.6, "centre_eV": -2.22, "lower_mark_eV": -6.5, "upper_mark_eV": -0.4}}, "states_at_the_fermi_level_per_eV_per_atom": 0.58, "mean_states_per_eV_per_atom_in_ranges_from_the_fermi_level": {"−1.5 to 0 eV": 0.67, "−0.3 to 0 eV": 0.7, "0 to 0.3 eV": 0.56, "0 to 1.5 eV": 0.41}, "shares_at_the_fermi_level_percent": {"La 5d": 54, "Al 3p": 26, "La 4f": 4, "Zn 3d": 1, "the rest": 15}, "states_at_the_fermi_level_per_eV_per_atom_of_its_element": {"La 5d": 1.15, "La 4f": 0.077, "Zn 3d": 0.016, "Al 3p": 0.42}}, "ground_state": {"method": "r²SCAN", "program": "our DFT code", "energy_above_hull_meV_per_atom": 35, "magnetic_order": "ferromagnetic", "kind_of_order_is_decided_in_this_method": false}, "notes_on_the_results": {"notes": ["Within 1.5 eV of the Fermi level the density of states, per eV and atom and averaged over about 0.1 eV, is highest (0.78) at −0.30 eV. It stays above half of that from −1.88 to +0.68 eV, which reaches beyond those 1.5 eV. Within 1.5 eV of the Fermi level it is lowest (0.20) at +1.10 eV.", "The remaining notes are on the crystal's structure and ground state.", "The magnetic order is undecided, since a rougher run with opposed spins, which are slight within the atomic spheres, ended near or below parallel spins and wasn't followed up. DFT often gives a metal weak moments that the real one lacks, so this one's may not be real."]}, "run_times": {"this_property": ["Our DFT code, r²SCAN single point with density of states, 2 runs (11 atoms, 16×16×16 k-mesh for the density of states, spin-polarised): 2.5 min (9×9×9 k-mesh) and 4.1 min (13×13×13 k-mesh) on 16 vCPUs (AMD EPYC)."]}}